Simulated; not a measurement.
{"title": "Co-reactant's ligand exchange, on hydroxylated monoclinic HfO₂(-111), with 2.3 terminal OH and 2.3 bridging OH per nm²: first MgCp₂ binds at O–H and loses Cp as CpH; and in this step H₂O replaces the grafted group's Cp with OH, releasing CpH", "sort": "co-reactant's ligand exchange", "process": "Steps of this sort occur in a co-reactant's half-cycle of atomic layer deposition. These molecules and this surface are one of many combinations that were calculated for comparison, and need not be a working process.", "equation": "O–Mg(C₅H₅)* + H₂O → O–Mg(OH)* + CpH", "notation": "A star marks what is bound to the surface. The atoms before a grafted atom count the surface's hydrogens that its ligands have taken, and it may be bonded to more. Cp is cyclopentadienyl.", "surface": "hydroxylated monoclinic HfO₂(-111), with 2.3 terminal OH and 2.3 bridging OH per nm², carrying the product of O–H* + MgCp₂ → O–Mg(C₅H₅)* + CpH. Its Mg atom is bonded to two O and one OH of the face's own", "molecules": ["MgCp₂, bis(cyclopentadienyl)magnesium", "H₂O, water", "CpH, cyclopentadiene"], "series": [{"series": "on several surfaces: first MgCp₂ binds at X–H and loses Cp as CpH; and in this step H₂O replaces the grafted group's Cp with OH, releasing CpH", "what_changes": "the surface", "here": "hydroxylated monoclinic HfO₂(-111), with 2.3 terminal OH and 2.3 bridging OH per nm²"}, {"series": "on hydroxylated monoclinic HfO₂(-111), with 2.3 terminal OH and 2.3 bridging OH per nm²: first M(C₅H₅)₂ binds at O–H and loses Cp as CpH; and in this step H₂O replaces the grafted group's Cp with OH, releasing CpH", "what_changes": "the central atom M", "here": "Mg"}], "method": {"slab": "The slab was cut from the bulk crystal, with 3 trilayers, of which the lowest is held. Water was split on it, at places that were sought with the learned potential PET-MAD and ranked in r²SCAN+rVV10. Its back has the same ending, which is held too. The cell has r²SCAN+rVV10's own lattice constants. A terminal OH can lean over to bridge two Hf at almost no change of energy, so an adsorbate can move it. On the like face of ZrO₂ every OH is bridging. For this record DFT relaxed all but the 45 held atoms of the slab's 136 (Hf₃₆MgC₅H₁₆O₇₈), in a periodic cell of 11.87 by 12.09 Å at 114° (1.31 nm²) that is 27.5 Å high. Any DFT that went into making the slab beforehand, as for its lattice constants, was done in our DFT code, another plane-wave PAW code.", "dft": "Plane-wave PAW DFT in VASP 6.6.1, with a cutoff of 500 eV, the Γ point alone, Gaussian smearing of 0.01 eV and a dipole correction. Each gas is one molecule in a box, at the same cutoff. The PAW datasets are VASP's C_GW_new, H_GW, Hf_sv_GW, Mg and O_GW_new, whose projectors are applied in real space on slabs. Structures were converged on r²SCAN+rVV10's own forces, to 0.03 eV/Å unless a doubt says otherwise, by our optimiser, in which a learned potential only chooses the next point. Each energy is then a single point from a fresh start, with its total moment held at a whole number. Where a closed shell on a slab had orbitals that polarise easily, or a narrow gap, a start with opposed moments was tried too, and a triplet if that won, if the gap was narrow or, in r²SCAN+rVV10, if one atom had filled and empty levels close together. A molecule with a small gap was tried at other total moments. Other methods began from r²SCAN+rVV10's moments, and on a slab kept an open shell's total. The lowest state is given, and that search can miss a lower one. The values in HSE06-D3(BJ), rev-vdW-DF2 and RPBE are such single points on r²SCAN+rVV10's structures, and not those methods' own minima or saddles. RPBE has no dispersion term, so can put a state that dispersion binds, as it does a large adsorbed molecule, far too high. Short launches in RPBE start each run, seed its spins, and print the charges of r²SCAN+rVV10's orbitals, which they then hold still. Their energies and forces, of which VASP can warn, aren't used.", "search": "Paths were searched with the potential PET-MAD (PET-MAD-S 1.6, learned from r²SCAN without spin), with D3(BJ) added. From 5 choices of reacting atoms it relaxed 206 poses with the bonds half made, tried to climb from 23 of them to saddles, and drove the bonds from 20 other starts, and found 19 paths, repeats included. The choices were of these sorts: at the grafted Mg, with the molecule's hydrogen going straight to the C₅H₅; at the grafted Mg, with the molecule's proton passed on by an OH bonded to one Hf; at the grafted Mg, with the molecule's proton passed on by an OH bonded to one Hf and one Mg. A second learned potential made 149 further searches for saddles and relaxed 200 poses of the adsorbed gas. 6 of the lowest paths were then tried in DFT. The record gives one that runs downhill from the gas if there is one, and otherwise the lowest, preferring those without side reactions. Each saddle has a negative curvature in DFT, and was followed down on both sides. A lower path, or another reaction altogether, may exist. Any barrier between the gas and the path's start wasn't searched for in DFT.", "zero_point_terms": "They are harmonic, from the vibrations of 18 atoms at and around the reacting bonds, with all the others held. Each is for r²SCAN+rVV10's own states, and needn't suit a method whose value is between others. DFT's are from central differences of 0.03 Å, which soften the turning of an X–H, so that a free H₂'s or HF's reads up to about 200i cm⁻¹. "}, "known_errors": ["This sort of step missed our check against measurements. Against 4 measured apparent activation energies, of silanes with silica's OH and of water with Al–CH₃, with zero-point terms added, r²SCAN+rVV10 was off by 0.27 eV on average (31% of their mean size), and too low in 2. On the same structures the error was 0.26 eV (30%) in HSE06-D3(BJ), 0.28 eV (33%) in rev-vdW-DF2, 0.48 eV (56%) in RPBE. Of 5 differences over 0.3 eV between those cases, r²SCAN+rVV10 had the right sign in 3, and was off by 0.45 eV (55%) on average. One reference was measured in supercritical CO₂, and one is our slope through two measured rates. No barrier of a metal precursor, or on a nitride, was checked. As a rough test of energies, one molecule's ligand exchanges in r²SCAN+rVV10 released this share of a whole cycle's measured heat, which includes the film's condensation: 72% for Al₂O₃. These checks, and any counts of repeated searches, are from calculations in our DFT code, another code. On our DFT code's structures for 81 cases, VASP's barriers and energies differed from that code's by a mean 0.016 eV in r²SCAN+rVV10 (1.4% of their mean size), by 0.009 eV or less in HSE06-D3(BJ) and RPBE (under 1%), and by 0.031 eV in rev-vdW-DF2 (3%). In the 38 quickest of 64 cases that were repeated whole, r²SCAN+rVV10's values differed by a median 0.013 eV (1%). But three of those searches ended with another path or site, and had values up to fourfold, or 1.5 eV, apart.", "In 97 random steps of this kind, searched with one potential, a second search with twice the tries found a path more than 0.1 eV lower, or one with no barrier, in 16, where barriers averaged 0.9 eV. Three slower ones hadn't ended, and neither search can find a mechanism that wasn't among its routes.", "In our DFT code, a finer k-mesh moved barriers and reaction energies by under 0.01 eV on average (under 1%), and by 0.17 eV at most.", "Energies are electronic ones, extrapolated to no smearing, with no zero-point, thermal or entropy terms and no spin–orbit coupling. They hold for this slab and coverage, and the slab's size wasn't varied for this case."], "doubts": ["Some of these results are doubtful; see the notes after them."], "reacting_bonds": {"site_and_mechanism": "at the grafted Mg, with the molecule's proton passed on by an OH bonded to one Hf and one Mg", "bonds_to_form": ["Mg126–O137", "H138–O121", "H124–C127"], "bonds_to_break": ["O137–H138", "O121–H124"], "bonds_free_to_break_or_stay": ["Mg126–C127", "Mg126–C128", "Mg126–C129", "Mg126–C130", "Hf107–C131", "Mg126–C131"]}, "outcome": "Two saddles were found on the path. The path's largest rise is from the adsorbed complex to the products apart.", "values": [{"quantity": "barrier, for a later part of the step", "definition": "The energy of saddle 2 less that of the adsorbed complex. It's the path's largest rise from a minimum to a later saddle. The path itself starts 0.35 eV above the latter, and no barrier between those two was calculated.", "eV": {"r²SCAN+rVV10": 0.79, "HSE06-D3(BJ)": 0.85, "rev-vdW-DF2": 0.66, "RPBE": 0.59}, "agreement": "The slab's 3 methods with dispersion span 0.19 eV, or 24% of r²SCAN+rVV10's value.", "zero_point_term_to_add_eV": {"r²SCAN+rVV10": -0.16}}, {"quantity": "saddle's energy from the gas, for a later part of the step", "definition": "The energy of saddle 2 less that of the reactants apart. It's negative where the saddle lies below the gas's level.", "eV": {"r²SCAN+rVV10": -0.66, "HSE06-D3(BJ)": -0.49, "rev-vdW-DF2": -0.61, "RPBE": -0.13}, "agreement": "The slab's 3 methods with dispersion agree on the sign, and span 0.17 eV, or 26% of r²SCAN+rVV10's value. RPBE, without dispersion, has the same sign as r²SCAN+rVV10.", "zero_point_term_to_add_eV": {"r²SCAN+rVV10": -0.04}}, {"quantity": "reverse barrier, for a part of the step", "definition": "The energy of saddle 2 less that of the path's end. It's the largest such rise on the way back from the path's end.", "eV": {"r²SCAN+rVV10": 0.53, "HSE06-D3(BJ)": 0.59, "rev-vdW-DF2": 0.49, "RPBE": 0.39}, "agreement": "The slab's 3 methods with dispersion span 0.10 eV, or 19% of r²SCAN+rVV10's value.", "zero_point_term_to_add_eV": {"r²SCAN+rVV10": -0.15}}, {"quantity": "largest rise", "definition": "Each method's own largest rise from one state to a later one, between the reactants and the products, among the states that it calculated. In r²SCAN+rVV10 it's from the adsorbed complex to the products apart.", "eV": {"r²SCAN+rVV10": 1.31, "HSE06-D3(BJ)": 1.35, "rev-vdW-DF2": 1.09, "RPBE": 0.59}, "agreement": "The slab's 3 methods with dispersion span 0.26 eV, or 20% of r²SCAN+rVV10's value.", "zero_point_term_to_add_eV": {"r²SCAN+rVV10": -0.05}}, {"quantity": "adsorption energy", "definition": "The energy of the adsorbed complex less that of the reactants apart. It's negative where the gas binds, before it reacts. Only places near the reacting sites were searched.", "eV": {"r²SCAN+rVV10": -1.45, "HSE06-D3(BJ)": -1.33, "rev-vdW-DF2": -1.28, "RPBE": -0.72}, "agreement": "The slab's 3 methods with dispersion agree on the sign, and span 0.17 eV, or 12% of r²SCAN+rVV10's value. RPBE, without dispersion, has the same sign as r²SCAN+rVV10.", "zero_point_term_to_add_eV": {"r²SCAN+rVV10": 0.12}}, {"quantity": "reaction energy", "definition": "The energy of the products apart less that of the reactants apart. It's negative where the step releases energy. The surface after was relaxed from this path's end, and may not be in its lowest form.", "eV": {"r²SCAN+rVV10": -0.14, "HSE06-D3(BJ)": 0.01, "rev-vdW-DF2": -0.19, "RPBE": -0.43}, "agreement": "The slab's 3 methods with dispersion lie on both sides of zero, and span 0.20 eV, or 143% of r²SCAN+rVV10's value. RPBE, without dispersion, has the same sign as r²SCAN+rVV10.", "zero_point_term_to_add_eV": {"r²SCAN+rVV10": 0.08}}, {"quantity": "reaction energy to the lowest product found", "definition": "The same equation's energy, to the lowest product of a separate search over sites and conformers, which a learned potential proposed and DFT relaxed. No path to that product was calculated. This case's series take this value. Its route or site, before it relaxed: at the grafted Mg, with the molecule's proton passed on by an OH bonded to one Hf and one Mg. In it Hf107 is bonded to O83, O109, O116, O85, O137, O96 and O114; O121 is bonded to H138, Mg126 and Hf98; Mg126 is bonded to O121, O116, O137 and O96; O137 is bonded to H139, Mg126 and Hf107; H138 is bonded to O121.", "eV": {"r²SCAN+rVV10": -0.35, "HSE06-D3(BJ)": -0.23, "rev-vdW-DF2": -0.4, "RPBE": -0.69}, "agreement": "The slab's 3 methods with dispersion agree on the sign, and span 0.17 eV, or 49% of r²SCAN+rVV10's value. RPBE, without dispersion, has the same sign as r²SCAN+rVV10."}, {"quantity": "reaction energy before anything leaves", "definition": "The energy of the path's end less that of the reactants apart.", "eV": {"r²SCAN+rVV10": -1.19, "HSE06-D3(BJ)": -1.08, "rev-vdW-DF2": -1.1, "RPBE": -0.52}, "agreement": "The slab's 3 methods with dispersion agree on the sign, and span 0.11 eV, or 9% of r²SCAN+rVV10's value. RPBE, without dispersion, has the same sign as r²SCAN+rVV10.", "zero_point_term_to_add_eV": {"r²SCAN+rVV10": 0.11}}, {"quantity": "desorption energy of what leaves", "definition": "The energy of the products apart less that of the path's end. It includes the surface's relaxation afterwards, and no barrier to it was searched for.", "eV": {"r²SCAN+rVV10": 1.06, "HSE06-D3(BJ)": 1.09, "rev-vdW-DF2": 0.91, "RPBE": 0.09}, "agreement": "The slab's 3 methods with dispersion agree on the sign, and span 0.18 eV, or 17% of r²SCAN+rVV10's value. RPBE, without dispersion, has the same sign as r²SCAN+rVV10.", "zero_point_term_to_add_eV": {"r²SCAN+rVV10": -0.04}}], "notes": ["Where two minima follow each other on the path, the saddle between them wasn't located. They can differ in conformation or in bonding.", "No rate is given, since the barrier or the vibrations that were calculated don't support one.", "HSE06-D3(BJ)'s exact exchange is on VASP's coarser grid (PRECFOCK = Fast). "], "states": {"about": "All of these are r²SCAN+rVV10's, unless a key names another method. An atom's number is its place in the cell, and a bonded neighbour is any atom within about 1.3 times the sum of the covalent radii, which at a saddle can be a mere contact. Energies count from the surface before the step, with any arriving gas far away. An imaginary wavenumber is from DFT's curvature along a direction that the optimiser's model gave, so its size is roughly a lower limit. Stiff vibrations are the harmonic ones above 1300 cm⁻¹, of the atoms around the reacting bonds alone. A slab's gap and edges are those of the whole thin slab at its k-points, surface states and underside included, so they aren't the material's own. Where a molecule has no bound empty level, its LUMO is a state of its box. The dipole is the whole cell's, and is positive where its positive end is on top. Bader's charges are from VASP's smooth valence density, in basins that critic2 found, and in tests lay up to 0.23 e from those of our DFT code (about 6% of Si's, and 10% of H's). Bader's charges are left out where their basins were doubtful, and on a slab with covalent bonds between like atoms, where their signs can mislead. Hirshfeld's are on another scale, and are usually several times smaller. ", "in_order": [{"state": "the surface before the step", "is": "a minimum", "lengths_Å": {"H124–C127": 4.86, "O121–H124": 0.96, "Mg126–C127": 2.48, "Mg126–C128": 2.37, "Mg126–C129": 2.33, "Mg126–C130": 2.39, "Hf107–C131": 2.87, "Mg126–C131": 2.46}, "bonded_neighbours_Å": {"Hf107": "O83 2.00, O116 2.09, O109 2.11, O85 2.16, O96 2.16, O114 2.25", "O121": "H124 0.96, Mg126 1.92, Hf98 2.12", "H124": "O121 0.96", "Mg126": "O121 1.92, O116 1.96, O96 2.29, C129 2.33, C128 2.37, C130 2.39, C131 2.46, C127 2.48", "C127": "H132 1.08, C128 1.40, C131 1.42, Mg126 2.48", "C128": "H133 1.08, C127 1.40, C129 1.43, Mg126 2.37", "C129": "H134 1.08, C130 1.40, C128 1.43, Mg126 2.33", "C130": "H135 1.08, C129 1.40, C131 1.43, Mg126 2.39", "C131": "H136 1.09, C127 1.42, C130 1.43, Mg126 2.46"}, "hirshfeld_charges_e": {"O121": -0.35, "H124": 0.14, "Mg126": 0.44, "C127": -0.06, "C128": -0.09, "C129": -0.08, "C130": -0.07, "C131": -0.1}, "gap_eV": {"r²SCAN+rVV10": 3.71, "HSE06-D3(BJ)": 4.5}, "band_edges_from_the_vacuum_eV": {"r²SCAN+rVV10": {"highest_filled": -5.82, "lowest_empty": -2.11}, "HSE06-D3(BJ)": {"highest_filled": -6.25, "lowest_empty": -1.75}}, "dipole_e_Å": 0.05}, {"state": "the arriving gas", "is": "a molecule of H₂O", "lengths_Å": {"O137–H138": 0.96}, "stiff_vibrations_per_cm": [1629, 3778, 3882], "bonded_neighbours_Å": {"O137": "H138 0.96, H139 0.96", "H138": "O137 0.96"}, "bader_charges_e": {"O137": -1.25, "H138": 0.62}, "hirshfeld_charges_e": {"O137": -0.31, "H138": 0.15}, "homo_lumo_gap_eV": {"r²SCAN+rVV10": 7.19, "HSE06-D3(BJ)": 7.95}}, {"state": "the adsorbed complex", "is": "a minimum off the path, the lowest that was found with the gas whole, which may lie at another site", "energy_eV": -1.45, "lengths_Å": {"O137–H138": 0.97, "O137–Hf101": 2.29, "H139–O120": 1.64}, "bonded_neighbours_Å": {"Hf101": "O80 2.05, O113 2.12, O105 2.12, O95 2.13, O111 2.18, O89 2.23, O137 2.29", "O120": "H123 0.96, Hf97 2.09", "O137": "H138 0.97, H139 1.01, Hf101 2.29", "H138": "O137 0.97", "H139": "O137 1.01"}, "hirshfeld_charges_e": {"O120": -0.33, "O137": -0.24, "H138": 0.16, "H139": 0.12}, "gap_eV": {"r²SCAN+rVV10": 3.81, "HSE06-D3(BJ)": 4.59}, "dipole_e_Å": 0.14, "other_bonds_since_the_reactants": "Hf101–O137 formed"}, {"state": "the path's start", "is": "a minimum", "energy_eV": -1.1, "lengths_Å": {"Mg126–O137": 2.1, "H138–O121": 0.97, "H124–C127": 3.73, "O137–H138": 3.59, "O121–H124": 1.01, "Mg126–C127": 2.35, "Mg126–C128": 2.33, "Mg126–C129": 2.37, "Mg126–C130": 2.41, "Hf107–C131": 5.21, "Mg126–C131": 2.4}, "other_bonds_since_the_reactants": "Hf98–O137, Hf101–O121 and O113–Mg126 formed, and O96–Mg126, Hf98–O121 and O121–Mg126 parted"}, {"state": "saddle 1", "is": "a saddle", "energy_eV": -1.01, "lengths_Å": {"Mg126–O137": 2.13, "H138–O121": 0.97, "H124–C127": 3.22, "O137–H138": 3.51, "O121–H124": 1.01, "Mg126–C127": 2.66, "Mg126–C128": 2.33, "Mg126–C129": 2.28, "Mg126–C130": 2.57, "Hf107–C131": 6.04, "Mg126–C131": 2.8}, "angles_deg": {"H138–O137–Mg126": 77, "C127–Mg126–O137": 134, "C128–Mg126–O137": 115, "C129–Mg126–O137": 125, "C130–Mg126–O137": 156, "C131–Mg126–O137": 164, "O137–H138–O121": 78, "H124–O121–H138": 106, "O121–H124–C127": 76, "Mg126–C127–H124": 80}, "bonded_neighbours_Å": {"Hf107": "O83 1.98, O116 2.04, O96 2.07, O85 2.18, O109 2.18, O114 2.29", "O121": "H138 0.97, H124 1.01, Hf101 2.28", "H124": "O121 1.01", "Mg126": "O116 2.04, O113 2.08, O137 2.13, C129 2.28, C128 2.33, C130 2.57, C127 2.66", "C127": "H132 1.08, C131 1.41, C128 1.41, Mg126 2.66", "C128": "H133 1.08, C127 1.41, C129 1.43, Mg126 2.33", "C129": "H134 1.08, C130 1.41, C128 1.43, Mg126 2.28", "C130": "H135 1.08, C131 1.41, C129 1.41, Mg126 2.57", "C131": "H136 1.09, C127 1.41, C130 1.41", "O137": "H139 0.97, Mg126 2.13, Hf98 2.14", "H138": "O121 0.97"}, "bader_charges_e": {"Hf107": 2.64, "O121": -1.34, "H124": 0.68, "Mg126": 1.68, "C127": -0.21, "C128": -0.17, "C129": -0.23, "C130": -0.17, "C131": -0.08, "O137": -1.34, "H138": 0.67}, "hirshfeld_charges_e": {"O121": -0.21, "H124": 0.12, "Mg126": 0.44, "C127": -0.09, "C128": -0.1, "C129": -0.1, "C130": -0.09, "C131": -0.09, "O137": -0.36, "H138": 0.17}, "gap_eV": {"r²SCAN+rVV10": 2.99, "HSE06-D3(BJ)": 3.74}, "dipole_e_Å": -0.13, "other_bonds_since_the_reactants": "Hf98–O137, Hf101–O121 and O113–Mg126 formed, and O96–Mg126, Hf98–O121 and O121–Mg126 parted"}, {"state": "intermediate 1", "is": "a minimum", "energy_eV": -1.15, "lengths_Å": {"Mg126–O137": 2.04, "H138–O121": 0.97, "H124–C127": 2.9, "O137–H138": 3.57, "O121–H124": 1.0, "Mg126–C127": 3.23, "Mg126–C128": 2.54, "Mg126–C129": 2.26, "Mg126–C130": 2.88, "Hf107–C131": 6.51, "Mg126–C131": 3.41}, "other_bonds_since_the_reactants": "Hf98–O137, Hf101–O121, Hf108–C131 and O113–Mg126 formed, and O96–Mg126, Hf98–O121 and O121–Mg126 parted"}, {"state": "intermediate 2", "is": "a minimum", "energy_eV": -1.05, "lengths_Å": {"Mg126–O137": 2.03, "H138–O121": 0.97, "H124–C127": 2.33, "O137–H138": 3.25, "O121–H124": 0.98, "Mg126–C127": 3.53, "Mg126–C128": 2.9, "Mg126–C129": 2.3, "Mg126–C130": 2.79, "Hf107–C131": 6.55, "Mg126–C131": 3.48}, "other_bonds_since_the_reactants": "Hf98–O137, Hf101–O121, Hf108–C131 and O113–Mg126 formed, and O96–Mg126, Hf98–O121 and O121–Mg126 parted"}, {"state": "saddle 2", "is": "a saddle", "energy_eV": -0.66, "lengths_Å": {"Mg126–O137": 2.05, "H138–O121": 0.97, "H124–C127": 1.37, "O137–H138": 2.73, "O121–H124": 1.29, "Mg126–C127": 3.17, "Mg126–C128": 2.78, "Mg126–C129": 2.36, "Mg126–C130": 2.65, "Hf107–C131": 6.56, "Mg126–C131": 3.14}, "angles_deg": {"H138–O137–Mg126": 65, "C127–Mg126–O137": 121, "C128–Mg126–O137": 106, "C129–Mg126–O137": 120, "C130–Mg126–O137": 153, "C131–Mg126–O137": 147, "O137–H138–O121": 89, "H124–O121–H138": 108, "O121–H124–C127": 165, "Mg126–C127–H124": 48}, "imaginary_wavenumber_per_cm": 939, "bonded_neighbours_Å": {"Hf107": "O83 1.98, O116 2.06, O96 2.07, O109 2.17, O85 2.19, O114 2.29", "O121": "H138 0.97, Mg126 2.10, Hf101 2.24", "H124": "C127 1.37", "Mg126": "O116 2.01, O137 2.05, O121 2.10, O113 2.20, C129 2.36, C130 2.65", "C127": "H132 1.09, H124 1.37, C128 1.44, C131 1.44", "C128": "H133 1.08, C129 1.39, C127 1.44", "C129": "H134 1.09, C128 1.39, C130 1.44, Mg126 2.36", "C130": "H135 1.09, C131 1.38, C129 1.44, Mg126 2.65", "C131": "H136 1.09, C130 1.38, C127 1.44", "O137": "H139 0.96, Mg126 2.05, Hf98 2.14", "H138": "O121 0.97"}, "bader_charges_e": {"Hf107": 2.64, "O121": -1.32, "H124": 0.43, "Mg126": 1.68, "C127": -0.21, "C128": -0.15, "C129": -0.23, "C130": -0.2, "C131": 0.0, "O137": -1.35, "H138": 0.66}, "hirshfeld_charges_e": {"O121": -0.25, "H124": 0.09, "Mg126": 0.43, "C127": -0.09, "C128": -0.05, "C129": -0.08, "C130": -0.07, "C131": -0.05, "O137": -0.36, "H138": 0.16}, "gap_eV": {"r²SCAN+rVV10": 3.78, "HSE06-D3(BJ)": 4.56}, "dipole_e_Å": 0.21, "other_bonds_since_the_reactants": "Hf98–O137, Hf101–O121 and O113–Mg126 formed, and O96–Mg126 and Hf98–O121 parted"}, {"state": "the path's end", "is": "a minimum", "energy_eV": -1.19, "lengths_Å": {"Mg126–O137": 2.03, "H138–O121": 0.96, "H124–C127": 1.1, "O137–H138": 2.73, "O121–H124": 2.41, "Mg126–C127": 3.34, "Mg126–C128": 2.64, "Mg126–C129": 2.57, "Mg126–C130": 3.22, "Hf107–C131": 6.5, "Mg126–C131": 3.6}, "bonded_neighbours_Å": {"Hf107": "O83 1.98, O96 2.07, O116 2.07, O109 2.17, O85 2.19, O114 2.30", "O121": "H138 0.96, Mg126 1.99, Hf101 2.13", "H124": "C127 1.10", "Mg126": "O121 1.99, O116 2.02, O137 2.03, O113 2.18, C129 2.57, C128 2.64", "C127": "H132 1.10, H124 1.10, C128 1.49, C131 1.49", "C128": "H133 1.08, C129 1.36, C127 1.49, Mg126 2.64", "C129": "H134 1.09, C128 1.36, C130 1.46, Mg126 2.57", "C130": "H135 1.08, C131 1.35, C129 1.46", "C131": "H136 1.09, C130 1.35, C127 1.49", "O137": "H139 0.96, Mg126 2.03, Hf98 2.15", "H138": "O121 0.96"}, "hirshfeld_charges_e": {"O121": -0.36, "H124": 0.07, "Mg126": 0.44, "C127": -0.06, "C128": -0.02, "C129": -0.03, "C130": -0.03, "C131": -0.03, "O137": -0.36, "H138": 0.14}, "gap_eV": {"r²SCAN+rVV10": 3.93, "HSE06-D3(BJ)": 4.86}, "dipole_e_Å": 0.61, "other_bonds_since_the_reactants": "Hf98–O137, Hf101–O121 and O113–Mg126 formed, and O96–Mg126 and Hf98–O121 parted"}, {"state": "the surface after the step", "is": "a minimum", "lengths_Å": {"Mg126–O137": 2.0, "H138–O121": 0.96, "O137–H138": 2.78}, "stiff_vibrations_per_cm": [3784, 3792], "bonded_neighbours_Å": {"Hf107": "O83 1.98, O96 2.07, O116 2.07, O109 2.16, O85 2.19, O114 2.29", "O121": "H138 0.96, Mg126 1.95, Hf101 2.15", "Mg126": "O121 1.95, O116 1.96, O137 2.00, O113 2.18", "O137": "H139 0.96, Mg126 2.00, Hf98 2.14", "H138": "O121 0.96"}, "bader_charges_e": {"Hf107": 2.64, "O121": -1.37, "Mg126": 1.69, "O137": -1.36, "H138": 0.64}, "hirshfeld_charges_e": {"O121": -0.37, "Mg126": 0.55, "O137": -0.36, "H138": 0.14}, "gap_eV": {"r²SCAN+rVV10": 4.75, "HSE06-D3(BJ)": 5.79}, "band_edges_from_the_vacuum_eV": {"r²SCAN+rVV10": {"highest_filled": -6.58, "lowest_empty": -1.83}, "HSE06-D3(BJ)": {"highest_filled": -7.31, "lowest_empty": -1.53}}, "dipole_e_Å": 0.31, "other_bonds_since_the_reactants": "Hf98–O137, Hf101–O121 and O113–Mg126 formed, and O96–Mg126 and Hf98–O121 parted"}, {"state": "the leaving gas", "is": "a molecule of C₅H₆", "lengths_Å": {"H124–C127": 1.1}, "bonded_neighbours_Å": {"H124": "C127 1.10", "C127": "H124 1.10, H132 1.10, C128 1.50, C131 1.50", "C128": "H133 1.08, C129 1.35, C127 1.50", "C129": "H134 1.08, C128 1.35, C130 1.46", "C130": "H135 1.08, C131 1.35, C129 1.46", "C131": "H136 1.08, C130 1.35, C127 1.50"}, "hirshfeld_charges_e": {"H124": 0.06, "C127": -0.07, "C128": -0.05, "C129": -0.06, "C130": -0.06, "C131": -0.05}, "homo_lumo_gap_eV": {"r²SCAN+rVV10": 4.14, "HSE06-D3(BJ)": 4.99}}]}, "structures": {"about": "Positions in Å of the reacting groups and the atoms that hold them, with the vacuum along +z. The slab is periodic in its plane, so two bonded atoms may be printed a cell apart. The minima and saddles are r²SCAN+rVV10's.", "the path's start": "O83 0.36 9.93 13.54; O85 -2.37 10.88 13.91; O96 0.67 12.45 14.83; Hf98 2.66 12.96 14.79; Hf101 5.13 10.59 14.88; Hf107 -0.54 10.79 15.09; O109 -1.61 8.90 15.41; O114 -1.68 12.70 15.58; O116 1.07 9.99 16.01; O121 5.77 10.61 17.06; H124 6.58 10.01 17.13; Mg126 2.58 10.22 17.30; C127 3.54 8.86 18.96; C128 3.43 10.17 19.47; C129 2.05 10.48 19.59; C130 1.31 9.35 19.15; C131 2.23 8.35 18.76; H132 4.47 8.33 18.76; H133 4.25 10.82 19.73; H134 1.63 11.40 19.98; H135 0.23 9.27 19.11; H136 1.97 7.37 18.37; O137 2.61 12.26 16.78; H138 6.09 11.51 17.22; H139 1.80 12.51 17.23", "saddle 1": "O83 0.36 9.94 13.54; O85 -2.36 10.88 13.91; O96 0.68 12.45 14.89; Hf98 2.67 12.95 14.80; Hf101 5.15 10.61 14.85; Hf107 -0.53 10.78 15.10; O109 -1.60 8.90 15.42; O114 -1.68 12.70 15.59; O116 1.09 9.97 16.02; O121 5.76 10.69 17.04; H124 6.56 10.08 17.13; Mg126 2.76 10.05 17.20; C127 4.27 8.58 18.82; C128 3.39 9.53 19.38; C129 2.05 9.08 19.13; C130 2.13 7.87 18.40; C131 3.50 7.55 18.23; H132 5.35 8.62 18.85; H133 3.67 10.39 19.97; H134 1.15 9.54 19.50; H135 1.30 7.28 18.05; H136 3.90 6.65 17.77; O137 2.65 12.13 16.77; H138 6.09 11.59 17.15; H139 1.74 12.23 17.08", "saddle 2": "O83 0.36 9.93 13.55; O85 -2.38 10.88 13.94; O96 0.67 12.45 14.84; Hf98 2.67 12.99 14.76; Hf101 5.16 10.58 14.90; Hf107 -0.53 10.78 15.09; O109 -1.56 8.91 15.41; O114 -1.67 12.70 15.60; O116 1.13 10.00 16.04; O121 4.90 10.73 17.11; H124 5.01 9.98 18.15; Mg126 2.83 10.36 17.05; C127 4.78 9.24 19.28; C128 3.63 10.01 19.69; C129 2.49 9.38 19.18; C130 2.90 8.16 18.53; C131 4.27 8.06 18.63; H132 5.75 9.30 19.77; H133 3.66 10.94 20.24; H134 1.47 9.71 19.32; H135 2.23 7.46 18.04; H136 4.89 7.25 18.25; O137 2.55 12.37 16.80; H138 5.12 11.64 17.37; H139 1.64 12.54 17.07", "the path's end": "O83 0.36 9.91 13.56; O85 -2.38 10.88 13.94; O96 0.67 12.45 14.83; Hf98 2.68 13.00 14.74; Hf101 5.17 10.58 14.94; Hf107 -0.52 10.78 15.09; O109 -1.56 8.91 15.42; O114 -1.67 12.70 15.60; O116 1.14 10.01 16.06; O121 4.85 10.77 17.04; H124 5.35 8.81 18.35; Mg126 2.89 10.43 16.97; C127 4.57 8.39 19.01; C128 3.50 9.38 19.31; C129 2.30 8.86 18.92; C130 2.51 7.54 18.34; C131 3.83 7.25 18.38; H132 5.10 8.08 19.92; H133 3.67 10.32 19.82; H134 1.33 9.32 19.06; H135 1.73 6.91 17.93; H136 4.31 6.34 18.04; O137 2.53 12.42 16.81; H138 5.10 11.66 17.29; H139 1.61 12.58 17.04"}, "notes_on_the_results": {"doubts": ["At the path's start O137–H138 parted already. No saddle was located for that, and one may lie higher.", "In the adsorbed complex, from which the barrier counts, the gas is bonded to Hf101 and not to the reacting site. By the saddle that hold has given way to Hf98–O137, and the value includes that change."]}, "run_times": ["search for the lowest product with the learned potential PET-MAD and D3(BJ), 2 runs (139 to 147 atoms): 618 to 844 s each on 16 vCPUs (AMD EPYC).", "first guesses at the step's saddles with the learned potential PET-MAD and D3(BJ), 2 runs (139 to 147 atoms): 657 to 835 s each on 16 vCPUs (AMD EPYC).", "relaxations with a learned potential, and not DFT, 3 runs (128 to 139 atoms): 43 to 50 s each on one shared H100.", "checks of the proposed structures with the learned potential PET-MAD and D3(BJ), 3 runs (139 to 147 atoms): 99 to 525 s each on 8 vCPUs (AMD EPYC).", "r²SCAN+rVV10 relaxation in VASP, with the learned potential PET-MAD choosing the steps (126 atoms): 1,140 s on 16 vCPUs (Intel Xeon).", "r²SCAN+rVV10 single point in VASP, after a rough start in RPBE, 22 runs (126 to 139 atoms): 245 to 1,166 s each on 32 vCPUs (AMD EPYC, Intel Xeon).", "r²SCAN+rVV10 relaxation of a molecule in VASP, with the learned potential PET-MAD choosing the steps, 5 runs (3 to 21 atoms): 92 to 1,974 s each on 8 vCPUs (AMD EPYC, Intel Xeon).", "r²SCAN+rVV10 single point of a molecule in VASP, after a rough start in RPBE, 4 runs (3 to 21 atoms): 86 to 213 s each on 8 vCPUs (AMD EPYC, Intel Xeon).", "r²SCAN+rVV10 relaxation in VASP, with the learned potential PET-MAD choosing the steps, 15 runs (128 to 139 atoms): 557 to 2,119 s each on 32 vCPUs (AMD EPYC, Intel Xeon).", "search for the step's paths with the learned potential PET-MAD and D3(BJ) (139 atoms): 8,847 s on 16 vCPUs (AMD EPYC).", "searches for saddles and their ends with a learned potential, and not DFT, 3 runs (139 atoms): 37 to 386 s each on one shared H100.", "turning groups about their bonds, with no energies: 3 s on 4 vCPUs (AMD EPYC).", "r²SCAN+rVV10 search for saddles and their ends in VASP, with the learned potential PET-MAD choosing the steps, 3 runs (139 atoms): 10,394 to 15,833 s each on 32 vCPUs (AMD EPYC, Intel Xeon).", "rev-vdW-DF2 single point in VASP, after a rough start in RPBE, 7 runs (128 to 139 atoms): 312 to 784 s each on 16 vCPUs (AMD EPYC, Intel Xeon).", "RPBE single point in VASP, after a rough start in RPBE, 7 runs (128 to 139 atoms): 186 to 748 s each on 16 vCPUs (AMD EPYC).", "HSE06-D3(BJ) single point in VASP, after a rough start in RPBE, 7 runs (128 to 139 atoms): 1,569 to 5,741 s each on 32 vCPUs (AMD EPYC, Intel Xeon).", "rev-vdW-DF2 single point of a molecule in VASP, after a rough start in RPBE, 2 runs (3 to 11 atoms): 31 to 97 s each on 8 vCPUs (AMD EPYC, Intel Xeon).", "RPBE single point of a molecule in VASP, after a rough start in RPBE, 2 runs (3 to 11 atoms): 17 to 82 s each on 8 vCPUs (AMD EPYC).", "HSE06-D3(BJ) single point of a molecule in VASP, after a rough start in RPBE, 2 runs (3 to 11 atoms): 25 to 49 s each on 8 vCPUs (AMD EPYC).", "r²SCAN+rVV10 force constants by finite differences in VASP, 6 runs (128 to 139 atoms): 5,815 to 16,536 s each on 32 vCPUs (AMD EPYC, Intel Xeon).", "r²SCAN+rVV10 force constants by finite differences in VASP, 2 runs (3 to 11 atoms): 363 to 2,557 s each on 8 vCPUs (AMD EPYC)."]}